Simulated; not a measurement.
{"formula": "Y2Pt3AuSi4", "space_group": "P-4m2", "property": "plasma frequency and Fermi velocity", "method": {"name": "r²SCAN", "program": "The DFT code and BoltzTraP2 26.3.1", "known_error": "In our tests on 28 metals, its plasma frequencies missed the measured ones by 13% in the median and were mostly too high, most of all in the magnets Fe and FeSn, at 1.7 and 2.6 times the measured."}, "notes": ["BoltzTraP2 interpolated the bands from 300 irreducible k-points. The sums over the Fermi surface are at 300 K, without spin–orbit coupling. The plasma frequency is Drude's, unscreened. All electrons are taken to have one mean free path λ, which isn't calculated. Correlations that make electrons heavier are left out."], "structure": {"cell": {"a": 4.206, "c": 9.87}, "sites": [["Y", "2g", 0, 0.5, 0.2544], ["Pt", "1a", 0, 0, 0], ["Pt", "2g", 0, 0.5, 0.6207], ["Au", "1b", 0.5, 0.5, 0], ["Si", "1c", 0.5, 0.5, 0.5], ["Si", "1d", 0, 0, 0.5], ["Si", "2g", 0, 0.5, 0.8609]], "relaxed_in": "r²SCAN", "starting_structure": "a calculated one from the Alexandria database"}, "values": {"plasma_frequency_eV": 5.28, "rms_fermi_velocity_1e5_m_per_s": 7.52, "resistivity_times_mean_free_path_1e-16_ohm_m2": 13.5, "lowest_plasma_frequency_eV": 4.07, "highest_plasma_frequency_eV": 5.79, "resistivity_times_mean_free_path_along_best_axis_1e-16_ohm_m2": 11.4, "resistivity_times_mean_free_path_along_worst_axis_1e-16_ohm_m2": 21.4}, "ground_state": {"method": "r²SCAN", "program": "dft", "energy_above_hull_meV_per_atom": 0, "magnetic_order": "none"}, "notes_on_the_results": {"notes": ["The plasma frequency is 5.79 eV in the ab plane and 4.07 along c, with a root mean square of 5.28. On their own k-mesh, these sums have 0.33 states per eV and atom at the Fermi level.", "The resistivity times λ is 11.4 × 10⁻¹⁶ Ω m² in the ab plane and 21.4 along c, with a harmonic mean of 13.5."]}, "run_times": {"this_property": ["r²SCAN single point with band energies (10 atoms, 256 k-points, bands at 56 k-points): 22 s on 4 vCPUs (AMD EPYC).", "r²SCAN single point with band energies, 4 runs (10 atoms, 256 k-points): from 13 s (bands at 126 k-points) to 21 s (bands at 320 k-points) on 16 vCPUs (AMD EPYC), summing to 73 s.", "BoltzTraP2, band interpolation and Boltzmann transport, 3 runs (10 atoms, 6 bands): from 5 s (126 irreducible k-points) to 6 s (300 irreducible k-points) on 4 vCPUs (Intel Xeon), summing to 17 s.", "Together these used 22 vCPU-minutes."]}}